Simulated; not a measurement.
{"material": "amorphous SiO₂/largely crystalline HfO₂ with an oxide layer of 75% Al and 25% Ge", "family": "dipole layers between amorphous silica and largely crystalline hafnia", "design": {"dopant": "Ge", "codopant": "Al", "share": 75}, "added_cations_1e14_per_cm2": {"Al": 5.44, "Ge": 1.81}, "method": "Learned potentials made this structure. NEP89 quenched the two films, and PET-MAD relaxed them, and then, with every mass set to 25 u, melted the middle of the stack at 5000 K, held it at 3200 K for 4.5 ps, cooled it to 1400 K in 9 ps and then to 100 K, and relaxed it. r²SCAN at 500 eV (PAW, Γ point, dipole correction) then relaxed it for up to 12 steps, towards 0.12 eV/Å. Atoms tagged 0 stayed where the potentials put them, and those tagged 2 moved as one body. The undoped stacks' and crystalline oxides' values were calculated beforehand in the DFT code, with the same PAW files. A threshold shift is the vacuum step of a blank, which is the same stack with a layer of HfO₂, less this stack's.", "check_against_measurements": "This method missed its check: for six elements, differences between mean shifts were 0.32 V off, where 0.25 was allowed and predicting no change gives 0.44. That supports a large change's direction, and not its size. The other quantities are unchecked. Measured with Al alone, in other stacks: +40 mV for each 10¹⁴/cm² (Suarez-Segovia et al., IEEE Electron Device Letters), and +0.12 V for 0.56 nm of its oxide (Zheng et al., IEEE Transactions on Electron Devices, 2022). No measured shift was compared for Ge.", "limits": "There is no silicon channel, gate metal or fixed charge, and the layer was put at the interface by hand. The potentials have no explicit long-range electrostatics. PET-MAD's energies favour large dipoles more than r²SCAN's do, so it probably exaggerates differences between layers. The slab's free faces can set its gap. The melt's height is fixed by an assumed volume for each oxide, which the added thickness mostly repeats.", "note": "This is one small glass. Its step scatters from glass to glass by 0.6 to 1.2 V, depending on the layer, so only the mean of many is a prediction. A state's shares are as the DFT code divides it among the atoms, and another division would give other shares.", "zero_of_the_shifts": "The blank only adds HfO₂ to HfO₂, which should shift nothing, yet its vacuum step lies 0.26 ± 0.05 V from that of the stack with no layer, for an unknown cause. So the zero of these shifts is unsure by about that much, and those from the blank were mostly more negative than the measured ones.", "threshold_shift_of_all_cells_V": {"mean": 0.224, "standard_error": 0.083, "cells": 125, "mean_from_the_stack_with_no_layer": 0.476}, "r2SCAN": {"vacuum_step_hafnia_less_silica_eV": -3.204, "slab_gap_eV": 2.745, "highest_filled_state_shares": {"O": 0.94, "Si": 0.03, "Hf": 0.01, "Ge": 0.0, "Al": 0.01}, "lowest_empty_state_shares": {"O": 0.38, "Si": 0.0, "Hf": 0.62, "Ge": 0.0, "Al": 0.0}, "threshold_shift_V": 2.228, "largest_force_left_eV_per_angstrom": 0.062, "dopants": {"Al": {"effective_coordination_number": 3.95, "oxygen_bond_angstrom": 1.77, "share_of_its_oxygens_on_Si": 0.42, "share_of_its_oxygens_on_Hf": 0.71}, "Ge": {"effective_coordination_number": 4.53, "oxygen_bond_angstrom": 1.818, "share_of_its_oxygens_on_Si": 0.11, "share_of_its_oxygens_on_Hf": 0.89}}, "Si_O_Si_bridges": 40, "oxygens_on_one_Si": 16, "O_O_bonds": 0}, "structure_from_the_learned_potentials": {"cell_angstrom": [10.5, 10.5, 29.0], "elements": "O O O O O O Si O Si Si Si O O O O O Si Si Si O O O O O O Si Si Si O O O Si O O O O Si O O O O Si O O O O Si Si O O Si Si O O Si O O O O O Si Si Si Si O O O Si O O O Si O O Hf O O Hf O Hf O O O Hf O Hf O O O O Hf O Hf Hf Hf Hf O O O O O O Hf O O O Hf O Hf O O O O Hf O O Hf Hf O O O Hf O O Hf O Hf O O O Hf Hf O O O Hf Hf O O O O Hf O O O Ge O O Al Al Al O O Al O O Al O O O O Ge O O Al", "tags": "101110011011010001010010011000100001011110010000100011110011111001010101211122122221221112212111211211222111121122221212211221122111221221112221111111111111111111111", "positions_angstrom": [[8.051, 2.819, 9.755], [5.072, 6.774, 6.599], [4.308, 4.55, 13.478], [7.198, 7.532, 10.845], [9.217, 4.13, 16.313], [7.881, 7.636, 6.262], [1.552, 8.604, 6.604], [7.683, 9.694, 12.694], [3.283, 5.995, 9.777], [4.148, 9.952, 6.437], [8.195, 0.423, 11.862], [4.631, 6.962, 9.987], [2.979, 3.093, 6.506], [3.005, 2.643, 12.039], [3.766, 5.393, 8.329], [9.77, 1.144, 8.694], [4.413, 2.364, 6.738], [4.458, 0.544, 14.612], [8.202, 1.289, 9.097], [3.465, 4.888, 10.923], [1.189, 4.68, 8.088], [5.832, 3.13, 6.43], [1.908, 0.327, 12.197], [2.469, 7.542, 7.469], [9.342, 5.638, 5.541], [9.221, 5.712, 15.829], [3.31, 1.061, 11.932], [9.357, 4.074, 5.987], [6.7, 7.83, 8.453], [0.802, 9.751, 7.468], [1.617, 6.351, 9.795], [0.252, 5.694, 8.949], [4.373, 0.968, 5.889], [9.897, 6.681, 7.949], [2.63, 5.498, 6.006], [6.904, 5.326, 9.563], [3.447, 0.871, 8.891], [7.643, 1.799, 12.547], [0.699, 9.83, 10.057], [7.09, 3.695, 14.314], [9.892, 5.844, 14.383], [7.42, 2.819, 6.71], [1.883, 1.278, 8.708], [1.876, 4.798, 13.089], [0.444, 3.66, 5.9], [4.423, 2.023, 8.326], [1.805, 4.212, 6.631], [0.62, 0.262, 8.707], [5.287, 1.548, 15.632], [3.784, 10.035, 8.029], [9.432, 7.019, 6.408], [6.34, 7.835, 6.876], [4.513, 0.804, 13.01], [9.637, 5.011, 9.915], [6.296, 6.879, 9.739], [0.417, 8.695, 12.581], [8.34, 2.939, 5.301], [7.462, 1.465, 7.643], [4.965, 9.541, 14.961], [3.817, 0.668, 10.449], [3.194, 4.196, 12.319], [8.108, 4.39, 10.186], [4.433, 8.325, 13.965], [3.541, 6.37, 7.054], [8.438, 3.956, 7.386], [7.717, 0.302, 10.26], [2.795, 9.296, 5.732], [8.135, 3.259, 13.0], [5.598, 9.187, 6.312], [9.813, 0.519, 11.868], [0.24, 7.899, 5.865], [0.585, 10.029, 11.684], [7.784, 3.11, 21.68], [1.269, 4.987, 20.189], [2.382, 10.3, 19.462], [3.032, 0.726, 17.758], [7.784, 10.111, 21.681], [3.945, 1.356, 22.178], [7.363, 6.881, 13.473], [1.28, 6.605, 23.273], [7.828, 1.358, 23.638], [10.312, 6.607, 21.879], [10.311, 3.107, 21.881], [4.897, 1.521, 18.156], [2.575, 4.856, 23.649], [1.28, 3.105, 23.273], [8.931, 7.141, 19.197], [1.296, 7.14, 18.889], [3.653, 1.346, 20.039], [7.827, 4.858, 23.636], [6.535, 3.105, 23.267], [5.08, 4.48, 15.988], [9.198, 4.856, 22.165], [2.168, 3.217, 19.577], [1.692, 7.393, 16.861], [6.345, 5.758, 14.503], [0.134, 1.356, 23.694], [1.029, 1.494, 19.656], [6.448, 4.717, 19.263], [5.388, 1.355, 23.699], [5.244, 8.256, 12.625], [8.574, 10.146, 18.336], [1.281, 10.105, 23.273], [0.133, 4.857, 23.695], [2.534, 6.609, 21.692], [8.954, 4.626, 19.979], [7.756, 3.035, 19.299], [6.49, 2.825, 17.491], [3.093, 5.164, 15.06], [10.31, 10.105, 21.882], [0.707, 10.034, 18.285], [2.912, 0.804, 14.997], [5.058, 10.106, 21.886], [6.534, 6.604, 23.267], [2.575, 1.359, 23.65], [5.387, 8.354, 23.698], [1.73, 0.095, 16.33], [9.198, 1.356, 22.166], [5.429, 10.031, 18.361], [2.533, 3.11, 21.69], [7.785, 6.609, 21.68], [7.144, 6.634, 19.653], [1.846, 6.696, 14.922], [2.575, 8.358, 23.647], [3.947, 8.355, 22.176], [3.522, 8.327, 19.973], [10.325, 5.68, 18.905], [5.387, 4.855, 23.698], [7.827, 8.357, 23.635], [7.873, 4.351, 11.824], [7.143, 10.23, 19.647], [4.802, 4.978, 18.028], [0.133, 8.354, 23.695], [5.058, 3.105, 21.886], [3.06, 5.823, 17.066], [6.535, 10.104, 23.268], [9.198, 8.355, 22.165], [0.932, 8.896, 15.594], [8.847, 1.303, 20.143], [6.301, 1.602, 19.679], [5.059, 6.605, 21.884], [3.945, 4.855, 22.177], [2.533, 10.112, 21.691], [3.75, 5.165, 19.893], [3.075, 8.721, 17.479], [0.147, 3.169, 16.654], [3.73, 3.226, 18.216], [0.881, 3.916, 18.078], [6.179, 3.047, 15.744], [0.346, 4.445, 13.901], [6.953, 8.181, 12.386], [10.27, 6.395, 16.929], [4.62, 6.87, 14.812], [1.319, 8.176, 13.958], [2.922, 8.647, 13.646], [0.383, 1.493, 16.282], [2.486, 6.43, 19.958], [1.308, 3.936, 15.394], [5.465, 6.92, 18.225], [7.65, 6.066, 16.018], [6.464, 8.413, 20.086], [9.929, 0.8, 18.714], [9.67, 3.275, 13.456], [9.309, 2.349, 18.023], [4.601, 8.444, 18.475]]}, "structure_after_r2SCAN": {"cell_angstrom": [10.5, 10.5, 29.0], "elements": "O O O O O O Si O Si Si Si O O O O O Si Si Si O O O O O O Si Si Si O O O Si O O O O Si O O O O Si O O O O Si Si O O Si Si O O Si O O O O O Si Si Si Si O O O Si O O O Si O O Hf O O Hf O Hf O O O Hf O Hf O O O O Hf O Hf Hf Hf Hf O O O O O O Hf O O O Hf O Hf O O O O Hf O O Hf Hf O O O Hf O O Hf O Hf O O O Hf Hf O O O Hf Hf O O O O Hf O O O Ge O O Al Al Al O O Al O O Al O O O O Ge O O Al", "tags": "101110011011010001010010011000100001011110010000100011110011111001010101211122122221221112212111211211222111121122221212211221122111221221112221111111111111111111111", "positions_angstrom": [[8.057, 2.812, 9.765], [5.072, 6.774, 6.599], [4.163, 4.536, 13.485], [7.135, 7.543, 10.866], [8.964, 4.149, 16.372], [7.881, 7.636, 6.262], [1.552, 8.604, 6.604], [7.616, 9.669, 12.695], [3.27, 6.005, 9.768], [4.148, 9.952, 6.437], [8.12, 0.398, 11.852], [4.622, 6.957, 9.989], [2.979, 3.093, 6.506], [2.91, 2.636, 11.978], [3.766, 5.393, 8.329], [9.77, 1.144, 8.694], [4.413, 2.364, 6.738], [4.232, 0.518, 14.642], [8.202, 1.289, 9.097], [3.41, 4.923, 10.95], [1.189, 4.68, 8.088], [5.832, 3.13, 6.43], [1.824, 0.32, 12.189], [2.469, 7.542, 7.469], [9.342, 5.638, 5.541], [8.952, 5.697, 15.783], [3.221, 1.054, 11.911], [9.357, 4.074, 5.987], [6.7, 7.83, 8.453], [0.802, 9.751, 7.468], [1.61, 6.361, 9.784], [0.252, 5.694, 8.949], [4.373, 0.968, 5.889], [9.897, 6.681, 7.949], [2.63, 5.498, 6.006], [6.905, 5.328, 9.564], [3.447, 0.871, 8.891], [7.503, 1.758, 12.521], [0.651, 9.834, 10.054], [6.889, 3.636, 14.281], [9.645, 5.767, 14.348], [7.42, 2.819, 6.71], [1.883, 1.278, 8.708], [1.728, 4.718, 13.085], [0.444, 3.66, 5.9], [4.423, 2.023, 8.326], [1.805, 4.212, 6.631], [0.62, 0.262, 8.707], [5.016, 1.547, 15.681], [3.784, 10.035, 8.029], [9.432, 7.019, 6.408], [6.34, 7.835, 6.876], [4.365, 0.812, 13.058], [9.635, 5.003, 9.926], [6.284, 6.876, 9.729], [0.291, 8.694, 12.532], [8.34, 2.939, 5.301], [7.462, 1.465, 7.643], [4.758, 9.527, 15.012], [3.79, 0.648, 10.458], [3.075, 4.177, 12.298], [8.102, 4.386, 10.183], [4.273, 8.324, 13.972], [3.541, 6.37, 7.054], [8.438, 3.956, 7.386], [7.692, 0.29, 10.244], [2.795, 9.296, 5.732], [7.987, 3.209, 12.997], [5.598, 9.187, 6.312], [9.737, 0.54, 11.887], [0.24, 7.899, 5.865], [0.496, 10.04, 11.665], [7.45, 3.119, 21.668], [0.938, 4.984, 20.185], [2.09, 10.318, 19.436], [2.732, 0.759, 17.751], [7.449, 10.12, 21.669], [3.611, 1.365, 22.166], [7.162, 6.831, 13.446], [0.946, 6.614, 23.261], [7.493, 1.367, 23.626], [9.978, 6.616, 21.867], [9.977, 3.116, 21.869], [4.622, 1.532, 18.1], [2.24, 4.865, 23.637], [0.946, 3.114, 23.261], [8.634, 7.126, 19.179], [1.006, 7.108, 18.846], [3.336, 1.364, 20.04], [7.493, 4.867, 23.624], [6.2, 3.114, 23.256], [4.849, 4.454, 15.983], [8.863, 4.865, 22.153], [1.883, 3.216, 19.557], [1.399, 7.375, 16.815], [6.104, 5.703, 14.414], [-0.2, 1.365, 23.682], [0.729, 1.494, 19.66], [6.153, 4.726, 19.226], [5.054, 1.364, 23.687], [5.125, 8.322, 12.658], [8.283, 10.115, 18.37], [0.946, 10.114, 23.262], [-0.201, 4.866, 23.683], [2.2, 6.618, 21.68], [8.652, 4.619, 19.96], [7.465, 3.037, 19.246], [6.263, 2.812, 17.462], [2.883, 5.173, 15.024], [9.976, 10.114, 21.87], [0.408, 10.038, 18.282], [2.678, 0.744, 15.0], [4.724, 10.115, 21.874], [6.2, 6.614, 23.255], [2.241, 1.368, 23.638], [5.053, 8.364, 23.686], [1.452, 0.086, 16.315], [8.863, 1.365, 22.154], [5.109, 10.03, 18.37], [2.198, 3.119, 21.678], [7.451, 6.619, 21.668], [6.84, 6.646, 19.627], [1.608, 6.675, 14.865], [2.241, 8.367, 23.635], [3.613, 8.364, 22.164], [3.213, 8.337, 19.968], [10.026, 5.657, 18.857], [5.053, 4.864, 23.686], [7.492, 8.366, 23.623], [7.818, 4.322, 11.825], [6.826, 10.234, 19.633], [4.512, 4.995, 17.991], [-0.201, 8.364, 23.683], [4.724, 3.115, 21.874], [2.806, 5.832, 17.023], [6.2, 10.114, 23.256], [8.864, 8.365, 22.153], [0.704, 8.878, 15.548], [8.537, 1.316, 20.136], [6.002, 1.618, 19.645], [4.725, 6.614, 21.872], [3.611, 4.864, 22.165], [2.198, 10.121, 21.679], [3.43, 5.16, 19.888], [2.747, 8.747, 17.477], [-0.102, 3.162, 16.619], [3.479, 3.235, 18.22], [0.629, 3.892, 18.059], [5.96, 3.031, 15.72], [0.164, 4.408, 13.882], [6.828, 8.182, 12.392], [9.989, 6.412, 16.882], [4.411, 6.848, 14.775], [1.154, 8.179, 13.922], [2.763, 8.63, 13.642], [0.128, 1.494, 16.226], [2.157, 6.408, 19.95], [1.079, 3.939, 15.401], [5.152, 6.943, 18.228], [7.378, 6.025, 15.965], [6.181, 8.415, 20.102], [9.628, 0.794, 18.711], [9.501, 3.19, 13.527], [9.034, 2.325, 17.995], [4.269, 8.454, 18.451]]}, "run_times": ["melt and quench of 2 cells with the learned potential PET-MAD, 64 runs (165 atoms): 2,256 to 6,742 s each on 4 vCPUs (AMD EPYC, Intel Xeon).", "r²SCAN relaxation, 128 runs (165 atoms): 96 to 715 s each on 16 vCPUs (AMD EPYC, Intel Xeon).", "HSE06 single point, 4 runs (165 atoms): 383 to 537 s each on 16 vCPUs (AMD EPYC)."]}